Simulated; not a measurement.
{"series": "The As–Mo system: Hall coefficients", "what_changes": "the structure, and the share of Mo where the formulas differ", "about": "These values are gathered from the members' own records, and the series may have further members that aren't given here. A pair of members is compared in the methods that have both. The methods disagree on it if two put it in opposite orders, each by more than any stated margin, and it's otherwise too close to tell if one is within that margin. Signs are counted likewise. A percentage is null where the mean size is within the margin. Agreement between methods doesn't show that they're right.", "quantities": [{"quantity": "the mean weak-field Hall coefficient at 295 K, for equal mean free paths, in 1e-10 m³/C", "methods_and_checks": ["Plane-wave PAW DFT, on perfect crystals at zero pressure, some of which may really be disordered, or stable only at another pressure or temperature. The main method is r²SCAN. Every method takes the main one's 0 K lattice. The transport is semiclassical, and the scattering isn't calculated: all states are assumed to have equal paths. The mean is a third of the Hall tensor's trace, and is negative for electrons. Our Hall coefficients missed their lab check, which was fixed beforehand for equal paths. In 15 nonmagnetic compounds at room temperature, two of them silicides and none an aluminide, the main method's differed from the measured ones by a median 59%, with one sign wrong, and 5 of 14 elements' signs were wrong too. For equal times the compounds' differed by 57%, with no sign wrong. With the phonons' own scattering they differed by 39%, with no sign wrong, in the 14 that gave a value. Most of the measurements are of films or were read off figures, and three doubtful ones were left out. Other studies of three of our worst misses, which we looked for only afterwards, differ from those used by up to tenfold and lie nearer to ours, so these figures may overstate our errors up to twofold."], "members": [{"member": "MoAs2 (C2/m)", "note": "In HSE06 the program warned of a possible lower state, with a gap or unpaired spins, though true metals can get that warning too. None was searched for. For a field along at least one axis, the Hall coefficient's sign depends on the scattering. In r²SCAN its bands' parts of the mean Hall coefficient for equal paths nearly cancel, so unequal scattering could change even its sign. In r²SCAN its ρλ differs 3-fold between directions, so a polycrystal's Hall coefficient can lie far from this mean.", "r²SCAN": -2.37, "PBEsol": -3.36, "LAK": -1.33, "HSE06": 1.5, "r²SCAN with spin–orbit coupling": -2.18}, {"member": "Mo2As3 (C2/m)", "note": "In HSE06 the program warned of a possible lower state, with a gap or unpaired spins, though true metals can get that warning too. None was searched for. For a field along at least one axis, the Hall coefficient's sign depends on the scattering. In r²SCAN its bands' parts of the mean Hall coefficient for equal paths nearly cancel, so unequal scattering could change even its sign. In r²SCAN its ρλ differs 2.1-fold between directions, so a polycrystal's Hall coefficient can lie far from this mean.", "r²SCAN": 4.07, "PBEsol": 3.17, "LAK": 6.32, "HSE06": 8.85, "r²SCAN with spin–orbit coupling": 4.41}, {"member": "MoAs (Pnma)", "note": "In HSE06 the program warned of a possible lower state, with a gap or unpaired spins, though true metals can get that warning too. None was searched for.", "r²SCAN": -3.01, "PBEsol": -1.88, "LAK": -3.78, "HSE06": -3.81, "r²SCAN with spin–orbit coupling": -2.88}, {"member": "Mo5As4 (I4/m)", "note": "In HSE06 the program warned of a possible lower state, with a gap or unpaired spins, though true metals can get that warning too. None was searched for. For a field along at least one axis, the Hall coefficient's sign depends on the scattering. In r²SCAN its bands' parts of the mean Hall coefficient for equal paths nearly cancel, so unequal scattering could change even its sign. In r²SCAN its ρλ differs 4-fold between directions, so a polycrystal's Hall coefficient can lie far from this mean.", "r²SCAN": -0.119, "PBEsol": -0.469, "LAK": -0.219, "HSE06": -0.059, "r²SCAN with spin–orbit coupling": -0.176}], "agreement": {"margin": 0.05, "all methods": {"on_each_member's_sign": {"agree": 3, "disagree": 1}, "on_each_pair's_order": {"agree": 4, "disagree": 2}}, "PBEsol against r²SCAN": {"on_each_member's_sign": {"agree": 4, "disagree": 0}, "on_each_pair's_order": {"agree": 5, "disagree": 1}, "mean_difference": -0.278, "mean_absolute_difference_as_percent_of_the_mean_size": 35.2, "mean_absolute_difference_in_changes_between_members_as_percent_of_their_mean_size": 29.4}, "LAK against r²SCAN": {"on_each_member's_sign": {"agree": 4, "disagree": 0}, "on_each_pair's_order": {"agree": 6, "disagree": 0}, "mean_difference": 0.605, "mean_absolute_difference_as_percent_of_the_mean_size": 43.5, "mean_absolute_difference_in_changes_between_members_as_percent_of_their_mean_size": 43.4}, "HSE06 against r²SCAN": {"on_each_member's_sign": {"agree": 3, "disagree": 1}, "on_each_pair's_order": {"agree": 5, "disagree": 1}, "mean_difference": 1.98, "mean_absolute_difference_as_percent_of_the_mean_size": 99.4, "mean_absolute_difference_in_changes_between_members_as_percent_of_their_mean_size": 87.5}, "r²SCAN with spin–orbit coupling against r²SCAN": {"on_each_member's_sign": {"agree": 4, "disagree": 0}, "on_each_pair's_order": {"agree": 6, "disagree": 0}, "mean_difference": 0.151, "mean_absolute_difference_as_percent_of_the_mean_size": 7.5, "mean_absolute_difference_in_changes_between_members_as_percent_of_their_mean_size": 5.3}}}, {"quantity": "the mean weak-field Hall coefficient at 295 K, for equal relaxation times, in 1e-10 m³/C", "methods_and_checks": ["Plane-wave PAW DFT, on perfect crystals at zero pressure, some of which may really be disordered, or stable only at another pressure or temperature. The main method is r²SCAN. Every method takes the main one's 0 K lattice. The transport is semiclassical, and the scattering isn't calculated: all states are assumed to have equal times. The mean is a third of the Hall tensor's trace, and is negative for electrons. Our Hall coefficients missed their lab check, which was fixed beforehand for equal paths. In 15 nonmagnetic compounds at room temperature, two of them silicides and none an aluminide, the main method's differed from the measured ones by a median 59%, with one sign wrong, and 5 of 14 elements' signs were wrong too. For equal times the compounds' differed by 57%, with no sign wrong. With the phonons' own scattering they differed by 39%, with no sign wrong, in the 14 that gave a value. Most of the measurements are of films or were read off figures, and three doubtful ones were left out. Other studies of three of our worst misses, which we looked for only afterwards, differ from those used by up to tenfold and lie nearer to ours, so these figures may overstate our errors up to twofold."], "members": [{"member": "MoAs2 (C2/m)", "note": "In HSE06 the program warned of a possible lower state, with a gap or unpaired spins, though true metals can get that warning too. None was searched for. For a field along at least one axis, the Hall coefficient's sign depends on the scattering. In r²SCAN its bands' parts of the mean Hall coefficient for equal paths nearly cancel, so unequal scattering could change even its sign. In r²SCAN its ρλ differs 3-fold between directions, so a polycrystal's Hall coefficient can lie far from this mean.", "r²SCAN": -0.701, "PBEsol": -1.29, "LAK": -0.27, "HSE06": -1.25, "r²SCAN with spin–orbit coupling": -0.294}, {"member": "Mo2As3 (C2/m)", "note": "In HSE06 the program warned of a possible lower state, with a gap or unpaired spins, though true metals can get that warning too. None was searched for. For a field along at least one axis, the Hall coefficient's sign depends on the scattering. In r²SCAN its bands' parts of the mean Hall coefficient for equal paths nearly cancel, so unequal scattering could change even its sign. In r²SCAN its ρλ differs 2.1-fold between directions, so a polycrystal's Hall coefficient can lie far from this mean.", "r²SCAN": 6.07, "PBEsol": 3.58, "LAK": 8.21, "HSE06": 11.7, "r²SCAN with spin–orbit coupling": 7.27}, {"member": "MoAs (Pnma)", "note": "In HSE06 the program warned of a possible lower state, with a gap or unpaired spins, though true metals can get that warning too. None was searched for.", "r²SCAN": -1.3, "PBEsol": -0.696, "LAK": -1.71, "HSE06": -1.61, "r²SCAN with spin–orbit coupling": -1.22}, {"member": "Mo5As4 (I4/m)", "note": "In HSE06 the program warned of a possible lower state, with a gap or unpaired spins, though true metals can get that warning too. None was searched for. For a field along at least one axis, the Hall coefficient's sign depends on the scattering. In r²SCAN its bands' parts of the mean Hall coefficient for equal paths nearly cancel, so unequal scattering could change even its sign. In r²SCAN its ρλ differs 4-fold between directions, so a polycrystal's Hall coefficient can lie far from this mean.", "r²SCAN": -2.81, "PBEsol": -3.23, "LAK": -2.85, "HSE06": -2.67, "r²SCAN with spin–orbit coupling": -2.89}], "agreement": {"margin": 0.05, "all methods": {"on_each_member's_sign": {"agree": 4, "disagree": 0}, "on_each_pair's_order": {"agree": 5, "disagree": 1}}, "PBEsol against r²SCAN": {"on_each_member's_sign": {"agree": 4, "disagree": 0}, "on_each_pair's_order": {"agree": 5, "disagree": 1}, "mean_difference": -0.724, "mean_absolute_difference_as_percent_of_the_mean_size": 37.7, "mean_absolute_difference_in_changes_between_members_as_percent_of_their_mean_size": 34.7}, "LAK against r²SCAN": {"on_each_member's_sign": {"agree": 4, "disagree": 0}, "on_each_pair's_order": {"agree": 6, "disagree": 0}, "mean_difference": 0.53, "mean_absolute_difference_as_percent_of_the_mean_size": 27.8, "mean_absolute_difference_in_changes_between_members_as_percent_of_their_mean_size": 29.8}, "HSE06 against r²SCAN": {"on_each_member's_sign": {"agree": 4, "disagree": 0}, "on_each_pair's_order": {"agree": 6, "disagree": 0}, "mean_difference": 1.23, "mean_absolute_difference_as_percent_of_the_mean_size": 60.9, "mean_absolute_difference_in_changes_between_members_as_percent_of_their_mean_size": 69.7}, "r²SCAN with spin–orbit coupling against r²SCAN": {"on_each_member's_sign": {"agree": 4, "disagree": 0}, "on_each_pair's_order": {"agree": 6, "disagree": 0}, "mean_difference": 0.402, "mean_absolute_difference_as_percent_of_the_mean_size": 16.2, "mean_absolute_difference_in_changes_between_members_as_percent_of_their_mean_size": 15.3}}}, {"quantity": "the transverse magnetoresistance at 295 K, in 10 T and for a path of 10 nm, in %", "methods_and_checks": ["Plane-wave PAW DFT, on perfect crystals at zero pressure, some of which may really be disordered, or stable only at another pressure or temperature. The main method is r²SCAN. Every method takes the main one's 0 K lattice. The transport is semiclassical, and the scattering isn't calculated: all states are assumed to have equal paths. It's a mean over three axes at right angles, and has no lab check."], "members": [{"member": "MoAs2 (C2/m)", "note": "In HSE06 the program warned of a possible lower state, with a gap or unpaired spins, though true metals can get that warning too. None was searched for.", "r²SCAN": 1.1, "PBEsol": 1.3, "LAK": 0.88, "HSE06": 0.81, "r²SCAN with spin–orbit coupling": 1.0}, {"member": "Mo2As3 (C2/m)", "note": "In HSE06 the program warned of a possible lower state, with a gap or unpaired spins, though true metals can get that warning too. None was searched for.", "r²SCAN": 2.5, "PBEsol": 2.4, "LAK": 2.6, "HSE06": 2.4, "r²SCAN with spin–orbit coupling": 2.2}, {"member": "MoAs (Pnma)", "note": "In HSE06 the program warned of a possible lower state, with a gap or unpaired spins, though true metals can get that warning too. None was searched for.", "r²SCAN": 1.2, "PBEsol": 1.2, "LAK": 1.2, "HSE06": 1.0, "r²SCAN with spin–orbit coupling": 1.3}, {"member": "Mo5As4 (I4/m)", "note": "In HSE06 the program warned of a possible lower state, with a gap or unpaired spins, though true metals can get that warning too. None was searched for.", "r²SCAN": 1.3, "PBEsol": 1.4, "LAK": 1.2, "HSE06": 1.2, "r²SCAN with spin–orbit coupling": 1.1}], "agreement": {"margin": 0.01, "all methods": {"on_each_member's_sign": {"agree": 4, "disagree": 0}, "on_each_pair's_order": {"agree": 4, "disagree": 2}}, "PBEsol against r²SCAN": {"on_each_member's_sign": {"agree": 4, "disagree": 0}, "on_each_pair's_order": {"agree": 5, "disagree": 1}, "mean_difference": 0.05, "mean_absolute_difference_as_percent_of_the_mean_size": 6.6, "mean_absolute_difference_in_changes_between_members_as_percent_of_their_mean_size": 23.3}, "LAK against r²SCAN": {"on_each_member's_sign": {"agree": 4, "disagree": 0}, "on_each_pair's_order": {"agree": 5, "disagree": 0, "too_close_to_tell": 1}, "mean_difference": -0.055, "mean_absolute_difference_as_percent_of_the_mean_size": 6.9, "mean_absolute_difference_in_changes_between_members_as_percent_of_their_mean_size": 24.7}, "HSE06 against r²SCAN": {"on_each_member's_sign": {"agree": 4, "disagree": 0}, "on_each_pair's_order": {"agree": 6, "disagree": 0}, "mean_difference": -0.173, "mean_absolute_difference_as_percent_of_the_mean_size": 11.3, "mean_absolute_difference_in_changes_between_members_as_percent_of_their_mean_size": 15.6}, "r²SCAN with spin–orbit coupling against r²SCAN": {"on_each_member's_sign": {"agree": 4, "disagree": 0}, "on_each_pair's_order": {"agree": 5, "disagree": 1}, "mean_difference": -0.125, "mean_absolute_difference_as_percent_of_the_mean_size": 11.5, "mean_absolute_difference_in_changes_between_members_as_percent_of_their_mean_size": 30.2}}}]}